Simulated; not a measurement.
{"formula": "KErW2O8", "space_group": "C2/c", "property": "effective masses", "method": {"name": "r²SCAN without spin–orbit coupling or phonons, as the bare bands' conductivity masses, averaged over each edge's carriers at 300 K", "program": "Our DFT code and BoltzTraP2 26.3.1"}, "notes": ["A carrier's mass is the harmonic mean over directions.", "The distance to the next band is the least at one k-point, among the states within 0.1 eV of the edge.", "Spin–orbit coupling on its heavy atoms can change the masses markedly.", "Real 4f levels, which are left out, can lie within the gap, and then take the place of a band edge.", "Coordinates of k are in the reciprocal axes of the conventional cell.", "The remaining notes are on the crystal's structure and ground state.", "Er is calculated as trivalent, with its 4f electrons held in the core, so their moment and levels are left out. Its PAW file is pslibrary's, regenerated with an added f projector that was set by agreement with VASP.", "The gap in r²SCAN is usually too narrow, but the 4f levels that are left out, above all Pr's and Tb's, can really lie inside a wide gap, and make the real one narrower still.", "The ground state's values with spin–orbit coupling are our DFT code's without it, plus the changes that VASP finds in r²SCAN, since our DFT code can't add it with our PAW files that hold 4f electrons in the core."], "caution": "Some of these results are doubtful; see the notes after them.", "values": {"electron_mass_mₑ": 3.9, "electron_masses_by_direction_mₑ": {"at 5° from [10−1]": 2.2, "at 20° from [101]": 3.5, "along b": 28}, "electron_density_of_states_mass_mₑ": 6.3, "effective_density_of_conduction_states_at_300_K_per_cm3": 4e+20, "conduction_bottom_at": "near k = (0, 0.44, 0)", "distance_to_the_next_conduction_band_eV": 0.14, "hole_mass_mₑ": 5.4, "hole_masses_by_direction_mₑ": {"at 11° from the normal to the ab plane": 3.4, "at 11° from a": 4.4, "along b": 24}, "hole_density_of_states_mass_mₑ": 8.6, "effective_density_of_valence_states_at_300_K_per_cm3": 6.4e+20, "valence_top_at": "zone-boundary point k = (0, 1, 0)", "distance_to_the_next_valence_band_eV": 0.01}, "structure": {"cell": {"a": 10.614, "b": 10.287, "c": 7.516, "beta": 130.8}, "sites": [["K", "4e", 0, 0.2006, 0.25], ["Er", "4e", 0, 0.7722, 0.25], ["W", "8f", 0.1974, 0.5005, 0.7361], ["O", "8f", 0.0232, 0.391, 0.9692], ["O", "8f", 0.125, 0.0825, 0.6885], ["O", "8f", 0.1918, 0.4236, 0.4443], ["O", "8f", 0.2235, 0.1579, 0.1231]], "relaxed_in": "r²SCAN", "starting_structure": "a calculated one from the Materials Project"}, "ground_state": {"method": "r²SCAN", "program": "our DFT code", "energy_above_hull_meV_per_atom": 0, "magnetic_order_without_4f_moments": "none"}, "notes_on_the_results": {"on_the_method": {"known_error": "We have no test on bands as narrow as its electrons' and holes', whose masses depend strongly on the functional, and whose real carriers often hop as small polarons."}}, "run_times": {"this_property": ["Our DFT code, r²SCAN single point with band energies, 5 runs (24 atoms, 3×3×3 k-mesh): from 11 s (bands at 55 k-points) to 25 s (bands at 320 k-points) on 16 vCPUs (AMD EPYC), summing to 96 s.", "Our DFT code, r²SCAN single point with band energies (24 atoms, 3×3×3 k-mesh, bands at 1 k-point): 13 s on 4 vCPUs (AMD EPYC).", "BoltzTraP2, band interpolation and Boltzmann transport (24 atoms, 11 bands, 455 irreducible k-points): 9 s on 4 vCPUs (AMD EPYC).", "Together these used 27 vCPU-minutes."]}}